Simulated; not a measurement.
{"formula": "MgRhIrO6", "space_group": "P-31c", "property": "electric field gradients and quadrupole couplings", "method": {"name": "r²SCAN", "program": "dft", "known_error": "These runs use the DFT code's usual PAW data, as the ground state did."}, "notes": ["The gradients are for atoms at rest. Vzz is the tensor's principal value of largest size. A coupling is the size of eQVzz/h, for the isotope's tabulated quadrupole moment Q (Stone, IAEA, INDC(NDS)-0833, 2021).", "Spin–orbit coupling is left out, which can move the gradients at and beside Ir. In our tests it moved some heavy elements' by next to nothing, and Bi's in Bi₂Se₃ by over half.", "The gradients are those of the magnetic state, whose order, uneven filling of the orbitals or slight distortion can give a site a gradient or an asymmetry that the structure's symmetry forbids. Where it makes a site's atoms differ, the largest is given. An NQR line leaves out the hyperfine field of that order, which would split it.", "The gradient at Ir depends on how its open d shell is filled, which spin–orbit coupling, left out here, can change. In our tests on four salts of Fe with nearly degenerate d orbitals, the splittings were mostly 1.6 to 3 times too large.", "The remaining notes are on the crystal's structure and ground state.", "Without a U, r²SCAN can turn an insulating oxide or halide with moments into a metal.", "The magnetic orders were compared without spin–orbit coupling, which is strong on Rh and Ir, and can change which is lowest.", "r²SCAN can give a metal moments that are too large, or that the real one lacks, and can choose the wrong order."], "caution": "Some of these results are doubtful; see the notes after them.", "values": {"sites": {"Mg": {"Vzz_1e21_V_per_m2": 0.14, "asymmetry": 0.0, "isotope": "25Mg", "quadrupole_coupling_size_MHz": 0.661, "highest_NQR_line_MHz": 0.198}, "Rh": {"Vzz_1e21_V_per_m2": 5.0, "asymmetry": 0.0}, "Ir": {"Vzz_1e21_V_per_m2": 13.4, "asymmetry": 0.0, "Vzz_axis": "along c", "isotope": "191Ir", "quadrupole_coupling_size_MHz": 265, "highest_NQR_line_MHz": 133}, "O": {"Vzz_1e21_V_per_m2": 8.65, "asymmetry": 0.09, "isotope": "17O", "quadrupole_coupling_size_MHz": 5.35, "highest_NQR_line_MHz": 1.6}}}, "structure": {"cell": {"a": 5.013, "c": 8.417}, "sites": [["Mg", "2c", "1/3", "2/3", 0.25], ["Rh", "2b", 0, 0, 0], ["Ir", "2d", "2/3", "1/3", 0.25], ["O", "12i", 0.0116, 0.3425, 0.6243]], "relaxed_in": "r²SCAN", "starting_structure": "a calculated one from the Alexandria database"}, "ground_state": {"method": "r²SCAN", "program": "dft", "energy_above_hull_meV_per_atom": 109, "magnetic_order": "ferromagnetic"}, "notes_on_the_results": {"notes": ["By Löwdin's projections in the DFT code, Ir's d orbitals hold 6.71 electrons, and dxy + dx²−y² − (dxz + dyz)/2 − dz² is +0.09, with z along the axis of Vzz. These counts move charge from anions to cations, so they compare only between sites with like neighbours, and to about 0.03 electron. A positive imbalance makes Vzz more positive, but uneven p orbitals, which aren't counted, often outweigh it.", "The gradient at Ir is less sure than the known error says.", "At Mg, Rh and O, a coarser mesh of k-points may change the gradient by up to a quarter, or by 0.04 × 10²¹ V/m² where it is small."]}, "run_times": {"this_property": ["r²SCAN single point with electric field gradients (18 atoms, 1,296 k-points, spin-polarised): 1.8 min on 16 vCPUs (Intel Xeon).", "r²SCAN single point with electric field gradients on a coarser k-mesh as a check (18 atoms, 600 k-points, spin-polarised): 80 s on 4 vCPUs (Intel Xeon).", "r²SCAN single point (18 atoms, 600 k-points, spin-polarised): 33 s on 16 vCPUs (Intel Xeon).", "Together these used 42 vCPU-minutes."]}}